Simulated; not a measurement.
{"formula": "RbNa2CrO4", "space_group": "I-42m", "property": "orbital make-up of the electronic states", "method": {"name": "r²SCAN+U (U = 1 eV on Cr), with Löwdin's projections of the states", "program": "our DFT code", "known_error": "In our tests on eleven compounds of Cr to Ni, VASP's U, which acts on other orbitals than our DFT code's, gave the d states 1 to 9 points more of the valence edge, in one made the lowest empty state another band's, and moved the d states' centre up by up to 0.4 eV and the anion's p down by up to 0.6 in the five where those were compared, while another choice of orbitals often changes a share by 10 to 60% of itself."}, "notes": ["Our DFT code projects the states on free atoms' orbitals, made orthogonal by Löwdin's method, and our own script averages over energy, so counts and shares are approximate.", "A shell's centre is the mean energy of the middle 80% of its filled states, over all its element's atoms, and its marks are the means around their 10% and 90% points. Its count includes its share of the bonds, so a formally empty shell has one too.", "What a shell has below the lowest energy that is counted, as in the 2s bands of N, O and F, is left out, so its count can be short.", "Energies are from the valence-band top, and states are counted down to −12 eV, or −17 for Rb 4p. A shell may have gaps between its marks, so its centre is a mean and needn't be a level. Weight in a distant band can pull a mark far out, and the centre too.", "The U lowers the filled states of the shell that it acts on and raises the empty ones, so these figures depend on its size.", "The shares of the highest filled and the lowest empty state are means over any states that are degenerate with them. Those within 0.3 eV can differ, since a flatter band nearby can outweigh that state.", "The rest of the states lies in shells that aren't named, such as most elements' outer s, or in no orbital, as between the atoms. Most metals' empty p shells aren't projected on, so their neighbours' counts and shares take in part of that weight.", "These states are calculated without spin–orbit coupling, which would split Rb 4p.", "The remaining notes are on the crystal's structure and ground state.", "r²SCAN+U can choose the wrong magnetic order, or give one to a crystal that really has none."], "caution": "The crystal's structure or ground state is in some doubt; see the notes after the results.", "structure": {"cell": {"a": 5.781, "c": 7.431}, "sites": [["Rb", "2a", 0, 0, 0], ["Na", "4d", 0, 0.5, 0.25], ["Cr", "2b", 0, 0, 0.5], ["O", "8i", 0.1685, 0.1685, 0.3647]], "relaxed_in": "r²SCAN+U (U = 1 eV on Cr)", "starting_structure": "a calculated one, made by putting other elements into a structure from the Materials Project or the Crystallography Open Database and relaxing it with the learned potential PET-OMat"}, "values": {"filled_shells": {"Rb 4p": {"electrons_per_atom": 5.9, "centre_eV": -11.21, "lower_mark_eV": -11.3, "upper_mark_eV": -11.1}, "Cr 3d": {"electrons_per_atom": 4.0, "centre_eV": -4.92, "lower_mark_eV": -5.6, "upper_mark_eV": -1.7}, "O 2p": {"electrons_per_atom": 5.0, "centre_eV": -3.84, "lower_mark_eV": -5.2, "upper_mark_eV": -2.5}}, "shares_within_0.3_eV_of_the_valence_band_top_percent": {"Cr 3d": 47, "O 2p": 45, "the rest": 8}, "shares_within_0.3_eV_of_the_conduction_band_bottom_percent": {"Cr 3d": 54, "O 2p": 38, "the rest": 8}, "shares_of_the_highest_filled_state_percent": {"O 2p": 49, "Cr 3d": 47, "the rest": 4}, "shares_of_the_lowest_empty_state_percent": {"Cr 3d": 55, "O 2p": 32, "the rest": 13}}, "ground_state": {"method": "r²SCAN+U", "program": "our DFT code", "energy_above_hull_meV_per_atom": 6, "magnetic_order": "antiferromagnetic"}, "notes_on_the_results": {"notes": ["The highest energy at which Rb 4p holds most of the states is −11.10 eV, and the next band begins 5.25 eV above that.", "The remaining notes are on the crystal's structure and ground state.", "The electrons with a U may settle in several states, and this is the lowest that a search found in this cell.", "In our tests on oxides of tetravalent or pentavalent Cr, so narrow a gap in r²SCAN with a U was typically a quarter of HSE06's. So it may be several times too narrow, though the only one that we could set against measurement was too wide."]}, "run_times": {"this_property": ["Our DFT code, r²SCAN+U single point with density of states (16 atoms, 100 k-points, 800-point k-mesh for the density of states, spin-polarised): 88 s on 16 vCPUs (Intel Xeon)."]}}